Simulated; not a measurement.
{"formula": "Na4In3NpS8", "space_group": "R-3m", "property": "magnetic ordering temperature, exchange couplings and magnons", "method": {"name": "r²SCAN fit to collinear orders' energies, with a classical Monte Carlo", "program": "The DFT code and UppASD 6.0.2", "known_error": "Our tests had too few crystals with such spins to give its error."}, "notes": ["These values belong to the calculated collinear order, which may well not be the real one, and another order would have others.", "The couplings are from the energies of collinear orders, with the relaxed crystal held. 6 runs were made, in cells of up to 32 atoms. The k-meshes have 60 to 64 points.", "The Curie–Weiss temperature is much rougher than an ordering temperature, and can have the wrong sign where couplings compete.", "With the same couplings, quantum spins S would have mean-field and Curie–Weiss temperatures (S + 1)/S times as large as these classical ones.", "The remaining notes are on the crystal's structure and ground state.", "A partly filled 5f shell has several states in r²SCAN, and a calculation can end in one that is up to 0.1 eV per atom above the lowest, with another gap and another ranking of the magnetic orders.", "The ground state's moments on neptunium are the spins alone, without the orbital moments that spin–orbit coupling brings. The real moments on neptunium, and their order, may be quite different, or they may vanish.", "r²SCAN puts the filled 5f levels of neptunium too high and the empty ones too low, so the real gap may be much wider than r²SCAN's.", "r²SCAN can choose the wrong magnetic order, or give one to a crystal that really has none."], "caution": "The crystal's structure or ground state is in some doubt; see the notes after the results.", "structure": {"cell": {"a": 7.77, "c": 20.071}, "sites": [["Na", "3a", 0, 0, 0], ["Na", "9e", 0.5, 0, 0], ["In", "9d", 0.5, 0, 0.5], ["Np", "3b", 0, 0, 0.5], ["S", "6c", 0, 0, 0.238], ["S", "18h", 0.1598, 0.8402, 0.0902]], "relaxed_in": "r²SCAN", "starting_structure": "a calculated one from the Alexandria database"}, "values": {"curie_temperature_K": null}, "ground_state": {"method": "r²SCAN", "program": "dft", "energy_above_hull_meV_per_atom": 35, "magnetic_order": "ferromagnetic", "kind_of_order_is_decided_in_this_method": false}, "notes_on_the_results": {"notes": ["Because of the f moments of Np, none of the figures below is given as a value.", "They are fitted to E = −Σ J e·e over pairs of unit vectors, so a positive J favours parallel spins. There are 2 couplings, out to 8.1 Å, which take in those of longer bonds. The fit misses the energies by 0.01 meV per spin, where those energies span 0.39 meV per spin. The spins are Np 4.0 μB, by the orders' net moments. In this method it is a metal, whose couplings can reach much further than these cells show, so the fit is rougher than an insulator's. Spin–orbit coupling is left out, and the functional describes the f moments of Np badly, so what follows may be far from the truth.", "The chief couplings in meV, each with the first atom's number of such neighbours: Np–Np +0.07 (6 at 7.77 Å), +0.02 (6 at 8.06 Å).", "All of one atom's couplings add up to: Np +0.56 meV.", "In the model this order is stable against every small turn, so no spiral, canting or other order lies lower.", "In a classical Monte Carlo (UppASD) it orders at 1.7 K, against 2.2 K in mean field. The Curie–Weiss temperature is +2.2 K.", "Magnons, by UppASD's linear spin-wave theory without anisotropy: their band is 0.39 meV wide, and the stiffness D of ħω = Dq² is 2.7 meV Å², the geometric mean of three principal values that run from 1.5 to 3.5. That is an exchange stiffness A of 0.01 pJ/m. The higher magnons would be broadened by the electrons' spin flips.", "The remaining notes are on the crystal's structure and ground state.", "The magnetic order is undecided, since the lowest states are too close to rank with confidence. The spins lie 7.8 Å or more apart and hardly couple, so they would be paramagnetic at all but the lowest temperatures."]}, "run_times": {"this_property": ["r²SCAN single point, 6 runs (32 atoms, spin-polarised): from 23 s to 1.8 min (both of those: 64 k-points) on 16 vCPUs, summing to 6.4 min.", "UppASD, classical Heisenberg Monte Carlo temperature scan with the model's ground state and spin waves (1 spin and 6 couplings per cell, supercells of some thousands of spins): 20 s on 16 vCPUs (AMD EPYC).", "Together these used 1.8 vCPU-hours."]}}